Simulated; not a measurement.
{"formula": "CaV2Ga4", "space_group": "I4/mmm", "property": "magnetic moments under pressure", "method": {"name": "r²SCAN, from cells of slightly less and more volume with the shape and atoms relaxed, at 0 K", "program": "dft", "known_error": "In our tests of r²SCAN on three strongly magnetic metals, the net moment's fall with pressure was within 12% of the measured one in two of them, but three times too small in YFe₂, and in 29 crystals whose d ln m/d ln V was 1 or more, another meta-GGA found no magnetic order in half, and typically differed by a factor of two in the rest."}, "notes": ["The remaining notes are on the crystal's structure and ground state.", "r²SCAN can give a metal moments that are too large, or that the real one lacks, and can choose the wrong order."], "structure": {"cell": {"a": 6.657, "c": 5.314}, "sites": [["Ca", "2a", 0, 0, 0], ["V", "4d", 0, 0.5, 0.25], ["Ga", "8h", 0.303, 0.303, 0]], "relaxed_in": "r²SCAN", "starting_structure": "a calculated one, made by putting other elements into a structure from the Materials Project or the Crystallography Open Database and relaxing it with the learned potential PET-OMat"}, "values": {"log_moment_slope_with_log_volume": 1.2, "hydrostatic_bulk_modulus_GPa": 89.7}, "ground_state": {"method": "r²SCAN", "program": "dft", "energy_above_hull_meV_per_atom": 0, "magnetic_order": "antiferromagnetic"}, "notes_on_the_results": {"notes": ["With 2% less and more volume (steps of 0.02 in ln V), and the shape and atoms relaxed, in the same magnetic order, the pressure changes by +1.87 and −1.72 GPa, which is a bulk modulus of 89.7 GPa. Each 1% of volume changes a by 0.29% and c by 0.41%.", "The integral of the spin density's size, which is 0.77 μB per atom, changes by −2.44% when squeezed and by +2.34% when stretched, so d ln m/d ln V is 1.20."]}, "run_times": {"this_property": ["r²SCAN relaxation in a fixed cell, 7 runs (14 atoms, 384 k-points, spin-polarised): from 15 s (1 step) to 26 s (3 steps) on 16 vCPUs (AMD EPYC), summing to 2.5 min."]}}